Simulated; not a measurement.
{"formula": "Cu2Au8Sn", "space_group": "C2/m", "property": "orbital make-up of the electronic states", "method": {"name": "r²SCAN, with Löwdin's projections of the states", "program": "our DFT code", "known_error": "In our tests on 61 crystals, our DFT code and VASP agreed within 0.05 eV on a centre and 1 point on a share nine times in ten, but another choice of orbitals often changes a share by 10 to 60% of itself, and typically moves a centre by 0.1 eV, or by 0.3 for an early metal's d and 0.7 for a metal's p."}, "notes": ["Our DFT code projects the states on free atoms' orbitals, made orthogonal by Löwdin's method, and our own script averages over energy, so counts and shares are approximate.", "A shell's centre is the mean energy of the middle 80% of its filled states, over all its element's atoms, and its marks are the means around their 10% and 90% points. Its count includes its share of the bonds, so a formally empty shell has one too.", "Energies are from the Fermi level, and states are counted down to −12 eV, or −17 for Sn 5s and Sn 5p. A shell may have gaps between its marks, so its centre is a mean and needn't be a level. Weight in a distant band can pull a mark far out, and the centre too.", "Densities of states are of both spins, and are converged to about 5%, except beside narrow peaks and in dips. Those at the Fermi level are averaged over about 0.1 eV, so beside a steep edge they take in its tail.", "These states are calculated without spin–orbit coupling, which would split Au 5d and Sn 5p."], "caution": "Some of these results are doubtful; see the notes after them.", "structure": {"cell": {"a": 14.449, "b": 4.113, "c": 6.636, "beta": 108.09}, "sites": [["Cu", "4i", 0.2791, 0, 0.351], ["Au", "4i", 0.1063, 0, 0.4679], ["Au", "4i", 0.1811, 0, 0.9243], ["Au", "4i", 0.3454, 0, 0.7763], ["Au", "4i", 0.455, 0, 0.2785], ["Sn", "2a", 0, 0, 0]], "relaxed_in": "r²SCAN", "starting_structure": "a calculated one from the Alexandria database"}, "values": {"filled_shells": {"Cu 3d": {"electrons_per_atom": 9.8, "centre_eV": -2.37, "lower_mark_eV": -4.3, "upper_mark_eV": -1.7}, "Au 5d": {"electrons_per_atom": 9.7, "centre_eV": -4.58, "lower_mark_eV": -6.4, "upper_mark_eV": -2.5}, "Sn 5s": {"electrons_per_atom": 1.7, "centre_eV": -7.35, "lower_mark_eV": -10.2, "upper_mark_eV": -1.1}, "Sn 5p": {"electrons_per_atom": 2.8, "centre_eV": -4.35, "lower_mark_eV": -7.5, "upper_mark_eV": -0.6}}, "states_at_the_fermi_level_per_eV_per_atom": 0.26, "mean_states_per_eV_per_atom_in_ranges_from_the_fermi_level": {"−1.5 to 0 eV": 0.34, "−0.3 to 0 eV": 0.27, "0 to 0.3 eV": 0.27, "0 to 1.5 eV": 0.27}, "shares_at_the_fermi_level_percent": {"Au 5d": 20, "Sn 5p": 16, "Cu 3d": 7, "Sn 5s": 3, "the rest": 54}, "states_at_the_fermi_level_per_eV_per_atom_of_its_element": {"Cu 3d": 0.1, "Au 5d": 0.073, "Sn 5s": 0.099, "Sn 5p": 0.45}}, "ground_state": {"method": "r²SCAN", "program": "our DFT code", "energy_above_hull_meV_per_atom": 38, "magnetic_order": "none"}, "notes_on_the_results": {"notes": ["Within 1.5 eV of the Fermi level the density of states, per eV and atom and averaged over about 0.1 eV, is highest (0.44) at the lower end of that range. Within 1.5 eV of the Fermi level it is lowest (0.25) at +0.65 eV.", "The rest of the states lies in shells that aren't named, such as most elements' outer s, or in no orbital, as between the atoms. At the Fermi level it is so large that the named shells are a poor description. Most metals' empty p shells aren't projected on, so their neighbours' counts and shares take in part of that weight."]}, "run_times": {"this_property": ["Our DFT code, r²SCAN single point with density of states (11 atoms, 486 k-points, 3,179-point k-mesh for the density of states): 2.2 min on 16 vCPUs (Intel Xeon)."]}}